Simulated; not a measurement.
{"formula": "Pu2(CN2)N2", "space_group": "P-3m1", "property": "electric field gradients and quadrupole couplings", "method": {"name": "r²SCAN", "program": "dft", "known_error": "In our tests on 74 crystals, none a known magnet or with a U, 83 quadrupole couplings lay typically 10% from the measured ones, but small ones can be far off, and in four salts with nearly degenerate d orbitals Fe's Mössbauer splittings were mostly 1.6 to 3 times too large."}, "notes": ["The gradients are for atoms at rest. Vzz is the tensor's principal value of largest size. A coupling is the size of eQVzz/h, for the isotope's tabulated quadrupole moment Q (Stone, IAEA, INDC(NDS)-0833, 2021). A site's number counts its element's sites in the structure's order.", "Spin–orbit coupling is left out, which can move the gradients at and beside Pu. In our tests it moved some heavy elements' by next to nothing, and Bi's in Bi₂Se₃ by over half.", "The remaining notes are on the crystal's structure and ground state.", "A partly filled 5f shell has several states in r²SCAN, and a calculation can end in one that is up to 0.1 eV per atom above the lowest, with another gap and another ranking of the magnetic orders.", "r²SCAN puts the filled 5f levels of plutonium too high and the empty ones too low, so the real gap may be much wider than r²SCAN's. Spin–orbit coupling, which is left out, splits the 5f bands of plutonium, and may change the band gap markedly.", "r²SCAN can choose the wrong magnetic order, or give one to a crystal that really has none."], "caution": "The crystal's structure or ground state is in some doubt; see the notes after the results.", "values": {"sites": {"Pu": {"Vzz_1e21_V_per_m2": null}, "C": {"Vzz_1e21_V_per_m2": -3.8, "asymmetry": 0.01}, "N1": {"Vzz_1e21_V_per_m2": 1.45, "asymmetry": 0.04, "Vzz_axis": "along c (towards a neighbouring C)", "isotope": "14N", "quadrupole_coupling_size_MHz": 0.714, "highest_NQR_line_MHz": 0.543}, "N2": {"Vzz_1e21_V_per_m2": -0.57, "asymmetry": 0.27, "isotope": "14N", "quadrupole_coupling_size_MHz": 0.283, "highest_NQR_line_MHz": 0.231}}}, "structure": {"cell": {"a": 3.809, "c": 8.139}, "sites": [["Pu", "2d", "1/3", "2/3", 0.3264], ["C", "1a", 0, 0, 0], ["N", "2c", 0, 0, 0.1509], ["N", "2d", "1/3", "2/3", 0.6014]], "relaxed_in": "r²SCAN", "starting_structure": "a guess, made by putting other elements into another crystal's structure, and relaxing or resizing it with learned potentials"}, "ground_state": {"method": "r²SCAN", "program": "dft", "energy_above_hull_meV_per_atom": null, "magnetic_order": "ferromagnetic"}, "notes_on_the_results": {"notes": ["In 10²¹ V/m², Vzz comes out as +30.9 (asymmetry 0.02) at Pu. That isn't given as a value, since the f shell may be partly filled, and this calculation can't be relied on for which of its orbitals are filled.", "By Löwdin's projections, N1's p orbital along the axis of Vzz holds 1.30 electrons, and the two across it 1.38 each on average; N2's p orbital along the axis of Vzz holds 1.32 electrons, and the two across it 1.30 each on average. These counts move charge from anions to cations, so they compare only between sites with like neighbours, and to about 0.03 electron. In our tests an imbalance of under 0.2 electron followed the gradient poorly.", "The gradients are those of the magnetic state, whose order, uneven filling of the orbitals or slight distortion can give a site a gradient or an asymmetry that the structure's symmetry forbids. Where it makes a site's atoms differ, the largest is given. Vzz runs from +1.31 to +1.45 at N1, from −0.57 to +0.08 at N2 and from +21.8 to +30.9 at Pu. An NQR line leaves out the hyperfine field of that order, which would split it.", "The remaining notes are on the crystal's structure and ground state.", "The ground state's moments on plutonium are the spins alone, without the orbital moments that spin–orbit coupling brings. The real moments on plutonium, and their order, may be quite different, or they may vanish.", "An order of the f orbitals strains the crystal by up to 0.8% and shifts atoms by up to 0.06 Å, which is averaged out in the structure that is given.", "The f electrons can settle in several states here, and a plain start needn't reach the lowest. So after a first relaxation and search of the magnetic orders, the DFT code searched for it, on coarse settings and with no symmetry imposed. The r²SCAN structure and order were then found again, starting from that search's orbitals, which may have less symmetry than the structure that is given. A lower state may still exist, as in a larger cell. The crystal isn't compared with competing phases, since their orbitals weren't searched in that way. The ground state wasn't run with spin–orbit coupling, since such a run can't be started from chosen orbitals here."]}, "run_times": {"this_property": ["r²SCAN single point with electric field gradients (7 atoms, 400 k-points, spin-polarised): 15 min on 4 vCPUs (Intel Xeon).", "r²SCAN single point (7 atoms, 400 k-points, spin-polarised): 16 min on 4 vCPUs (Intel Xeon).", "Together these used 2.1 vCPU-hours."]}}